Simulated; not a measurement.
{"formula": "ZnGa4As4S", "space_group": "R3m", "property": "elastic stiffness", "method": {"name": "r²SCAN, from the stresses under strains of about 1% with the atoms relaxed, at 0 K", "program": "dft", "known_error": "In our tests of r²SCAN on semiconductors and insulators without moments, the bulk modulus was typically 6% from the measured one (167 crystals), and the shear modulus 4%, mostly too high (57)."}, "notes": ["The constants are the independent ones, in Voigt's notation, with x along a and y in the plane of a and b.", "The first three moduli are a polycrystal's, as Hill's means of Reuss's and Voigt's bounds, and they give the sound speeds and the Debye temperature. The hydrostatic bulk modulus is a single crystal's, in the limit of zero pressure. The minimum conductivity is Cahill's estimate of what vibrations alone would carry in the same solid fully disordered, at high temperature, and isn't the crystal's.", "An elastically stable crystal can still have unstable vibrations."], "structure": {"cell": {"a": 3.977, "c": 48.6}, "sites": [["Zn", "3a", 0, 0, 0], ["Ga", "3a", 0, 0, 0.1994], ["Ga", "3a", 0, 0, 0.3978], ["Ga", "3a", 0, 0, 0.6003], ["Ga", "3a", 0, 0, 0.7985], ["As", "3a", 0, 0, 0.1486], ["As", "3a", 0, 0, 0.5496], ["As", "3a", 0, 0, 0.7477], ["As", "3a", 0, 0, 0.9505], ["S", "3a", 0, 0, 0.3501]], "relaxed_in": "r²SCAN", "starting_structure": "a calculated one, made by putting other elements into a structure from the Materials Project or the Crystallography Open Database and relaxing it with the learned potential PET-OMat"}, "values": {"bulk_modulus_GPa": 72.6, "shear_modulus_GPa": 45.1, "young_modulus_GPa": 112, "poisson_ratio": 0.24, "elastically_stable": true, "elastic_constants_GPa": {"C11": 142, "C12": 42.4, "C13": 33.7, "C33": 150, "C44": 39.3, "C14": -12.5}, "density_g_per_cm3": 5.06, "hydrostatic_bulk_modulus_GPa": 72.6, "bulk_modulus_bounds_GPa": [72.6, 72.6], "shear_modulus_bounds_GPa": [43.0, 47.2], "universal_anisotropy_index": 0.5, "bulk_over_shear_modulus": 1.61, "young_moduli_along_x_y_z_GPa": [119, 119, 138], "linear_compressibilities_along_x_y_z_per_TPa": [4.59, 4.59, 4.6], "longitudinal_sound_speed_km_per_s": 5.12, "transverse_sound_speed_km_per_s": 2.99, "mean_sound_speed_km_per_s": 3.31, "debye_temperature_K": 351, "minimum_lattice_thermal_conductivity_W_per_m_K": 0.78}, "ground_state": {"method": "r²SCAN", "program": "dft", "energy_above_hull_meV_per_atom": 22, "magnetic_order": "none"}, "notes_on_the_results": {"notes": ["The remaining notes are on the crystal's structure and ground state.", "At its size, the gap in r²SCAN is typically 20 to 40% too narrow, by our tests, and can be under half the real one."]}, "run_times": {"this_property": ["r²SCAN relaxation in a fixed cell for the elastic constants, 4 runs (10 atoms, 100 k-points): from 15 s to 19 s (both of those: 4 steps) on 16 vCPUs (AMD EPYC), summing to 67 s."]}}